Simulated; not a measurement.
{"formula": "Na4CdU3N8", "space_group": "R-3m", "property": "point defect", "of": {"defect": "Li on Cd's site"}, "method": {"name": "DD-RSH-CAM supercell at one k-point, with the atoms held where r²SCAN left them after a search in PBEsol, and corrected for its size", "program": "VASP 6.6.1, with our DFT code for the band gap and the permittivities, and pydefect 0.10.1 for the correction", "known_error": "Four deep acceptors' levels were 0.4 to 1.2 eV deeper than measured."}, "notes": ["Charges from +1 to −1 were calculated, in a supercell of 64 atoms whose images lie 9.7 Å apart. There, at one mean-value k-point, away from Γ, VASP relaxed ten defect structures with PBEsol, and then, with r²SCAN, the best at each charge that the defect held. A relaxation stops, often at its first step in the second functional, once it is predicted to gain under 4 meV more in the first or 8 meV in the second, and that gain is counted. One that runs out of steps may have up to 50 meV left. The size correction (after Kumagai and Oba) uses a static permittivity of 9 to 30 by axis.", "The remaining notes are on the crystal's structure and ground state.", "One of its competing phases is an azide, and r²SCAN makes azides too stable beside N₂. So an azide can seem stable though the real one would release energy by giving off N₂.", "In our tests against measurement, r²SCAN bound U₂N₃ too strongly, by 0.12 to 0.15 eV per atom, though it had UN's formation energy right.", "With spin–orbit coupling a gap in r²SCAN is usually too narrow, so it needn't be nearer the real one than the gap without."], "caution": "Some of these results are doubtful; see the notes after them.", "structure": {"cell": {"a": 6.901, "c": 16.82}, "sites": [["Na", "3a", 0, 0, 0], ["Na", "9e", 0.5, 0, 0], ["Cd", "3b", 0, 0, 0.5], ["U", "9d", 0.5, 0, 0.5], ["N", "6c", 0, 0, 0.23], ["N", "18h", 0.1482, 0.8518, 0.1037]], "relaxed_in": "r²SCAN", "starting_structure": "a calculated one from the Alexandria database"}, "values": {"stable_charges": null, "transition_levels": null}, "ground_state": {"method": "r²SCAN", "program": "our DFT code", "energy_above_hull_meV_per_atom": 27, "magnetic_order": "none"}, "notes_on_the_results": {"notes": ["VASP then ran DD-RSH-CAM on three of the defect's structures and on the perfect cell, with the atoms held. Those are the states that were stable in r²SCAN or might become so, and the hybrid hasn't tested any other charge. The valence-band top is the perfect cell's highest level, moved by r²SCAN's step from its k-point to the true top, and the gap of 2.8 eV is DD-RSH-CAM's by our DFT code. These values leave out spin–orbit coupling, which narrows the ground state's gap by 0.21 eV. DD-RSH-CAM's share of exact exchange falls from 100% at short range to 14% at long range, which is the inverse of the crystal's electronic permittivity, and is half way between at 0.4 Å. Where a band edge is made of f levels, DD-RSH-CAM's gap can be far too wide. In our tests of CeO₂ and ThO₂, whose f shells are empty, it is 5.0 and 7.3 eV, where HSE06 gives 3.6 and 6.1.", "Its levels in DD-RSH-CAM aren't settled, since at a charge of 0 a carrier has a wide orbital, which in so small a cell gains up to 0.3 eV too much by exchange with itself.", "Counting from the valence-band top, the study from r²SCAN's energies, in HSE06's gap of 2.3 eV, has (0/−1) shallow, about 0.042 eV from the valence-band top by a hydrogen-like model.", "These further numbers aren't settled. By DD-RSH-CAM's own states, at +1, 0 and −1, (0/−1) lies 0.34 eV above the valence-band top. The energy of so spread a hole depends on the cell. At its one k-point, the perfect crystal's highest filled level lies 0.18 eV below the valence-band top, and the hole gains up to 0.26 eV by exchange with itself.", "The remaining notes are on the crystal's structure and ground state.", "At its size, the gap in r²SCAN is typically 20 to 40% too narrow, by our tests, and can be under half the real one."]}, "run_times": {"this_property": ["Our DFT code, r²SCAN DFPT permittivity and Born charges with their ground state (16 atoms, 98 k-points, 256-point k-mesh for the field's response in a reduced basis): 5.0 min on 16 vCPUs (Intel Xeon).", "Our DFT code, RPA@r²SCAN dielectric matrix at one q-point with its ground state (16 atoms, 4 k-points, 965 empty bands, 150 eV screening cutoff): 26 s on 16 vCPUs (Intel Xeon).", "Our DFT code, DD-RSH-CAM single point (16 atoms, 4×4×4 k-mesh): 60 s on 16 vCPUs (Intel Xeon).", "Our DFT code, r²SCAN single point (16 atoms, 50 k-points): 9 s on 4 vCPUs (Intel Xeon).", "Our DFT code, HSE06 single point (16 atoms, 4×4×4 k-mesh): 36 s on 16 vCPUs (Intel Xeon).", "Our DFT code, r²SCAN single point with band energies (16 atoms, 108 k-points, bands at 4 k-points): 18 s on 4 vCPUs (Intel Xeon).", "Our DFT code, r²SCAN DFPT Γ-point phonons, permittivity and Born charges with their ground state (16 atoms, 98 k-points, 256-point k-mesh for the field's response in a reduced basis): 19 min on 16 vCPUs (Intel Xeon).", "pydefect, finite-size charge corrections, 12 runs: 2 to 3 s each on 4 vCPUs, summing to 28 s.", "Its runs, timed or not, include those on the perfect crystal, and the semilocal search for the defect's structures."]}}